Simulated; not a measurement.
{"title": "CHF₃ breaking the last Si–O back bond of (*O)SiF₃, on amorphous SiO₂ with 4.1 F per nm² (after 1 HF), at site 2", "sort": "cleavage of the last back bond", "process": "chemical etching, by neutral molecules or atoms in a vacuum, with no ions, light or solvent", "equation": "(*O)SiF₃ + CHF₃(g) → *OCHF₂ + SiF₄(g)", "notation": "A star marks an atom that is bound to the rest of the solid, a dot a dangling bond, and (g) one molecule or atom in the gas.", "surface": "amorphous SiO₂ with 4.1 F per nm². The surface had already been through (*O)₂SiF₂ + HF(g) → (*O)SiF₃ + *OH. Each earlier step gave the lowest such product that a search found, whatever its barrier. The values are those of this slab's site 2 alone, and a glass's other sites can differ widely, even with the same formula.", "molecules": ["CHF₃, trifluoromethane"], "series": [{"series": "A molecule breaks one of a surface atom's bonds (the proton's relay: none; the surface: amorphous SiO₂ with 4.1 F per nm²; the site: 2; the bond: to *O (a back bond); the atom's end groups: F₃; the atom's bonds to the solid: 1; the earlier steps: 1 × HF)", "what_changes": "the etchant", "here": "CHF₃"}, {"series": "A molecule breaks one of a surface atom's bonds (the etchant: CHF₃; the proton's relay: none; the atom's end groups: F₃; the atom's bonds to the solid: 1; the earlier steps: 1 × HF; the kind of bond: one to the solid)", "what_changes": "the surface and its site", "here": "amorphous SiO₂ with 4.1 F per nm²; site 2; (*O)SiF₃; bond to *O (a back bond)"}, {"series": "A molecule breaks one of a surface atom's bonds (the etchant: CHF₃; the proton's relay: none; the surface: amorphous SiO₂ with 4.1 F per nm²; the site: 2; the atom's end groups at first: F₂; the kind of bond: one to the solid; the earlier steps' gas: HF)", "what_changes": "the number of earlier steps on that atom", "here": "1, (*O)SiF₃, bond to *O (a back bond)"}], "method": {"slab": "The slab was cut from a glass that the learned potential PET-MAD-S 1.6 quenched from the melt, and that r²SCAN+rVV10 relaxed to zero stress. Its lower part is held, and the cut bonds there are capped with H or OH. That potential chose which silanols to condense, and annealed the top, and r²SCAN+rVV10 then chose among several forms. F took the place of every silanol's OH, and one Si bears two. For this record DFT relaxed all but the 34 held atoms of the slab's 97 (Si₂₉H₇O₅₄F₇), in a periodic cell of 12.05 by 12.04 Å at 91° (1.45 nm²) that is 27.5 Å high. The cell's sides and the held atoms' places were set beforehand, with our DFT code, another plane-wave PAW code.", "dft": "Plane-wave PAW DFT in VASP 6.6.1, with a cutoff of 500 eV, the Γ point alone, Gaussian smearing of 0.01 eV and a dipole correction. Each gas is one molecule in a box, at the same cutoff. The PAW datasets are VASP's C_GW_new, F_GW_new, H_GW, O_GW_new and Si, whose projectors are applied in real space on slabs. Structures were converged on r²SCAN+rVV10's own forces, to 0.03 eV/Å unless a doubt says otherwise, by our optimiser, in which a learned potential only chooses the next point. Each energy is then a single point from a fresh start, with its total moment held at a whole number. Where a closed shell on a slab had orbitals that polarise easily, or a narrow gap, a start with opposed moments was tried too, and a triplet if that won, if the gap was narrow or, in r²SCAN+rVV10, if one atom had filled and empty levels close together. A molecule with a small gap was tried at other total moments. Other methods began from r²SCAN+rVV10's moments, and on a slab kept an open shell's total. The lowest state is given, and that search can miss a lower one. The values in HSE06-D3(BJ), rev-vdW-DF2 and RPBE are such single points on r²SCAN+rVV10's structures, and not those methods' own minima or saddles. RPBE has no dispersion term, so can put a state that dispersion binds, as it does a large adsorbed molecule, far too high. Short launches in RPBE start each run, seed its spins, and print the charges of r²SCAN+rVV10's orbitals, which they then hold still. Their energies and forces, of which VASP can warn, aren't used. HSE06's exact exchange is on VASP's coarser grid (PRECFOCK = Fast), which by an estimate puts about 1% of such cases off by 0.02 to 0.05 eV, or over 10% of a small value.", "search": "Paths were searched with the potential PET-MAD (PET-MAD-S 1.6, learned from r²SCAN without spin), with D3(BJ) added. From 1 choice of reacting atoms it relaxed 144 poses with the bonds half made, tried to climb from 18 of them to saddles, and drove the bonds from 10 other starts, and found 16 paths, repeats included. 4 of the lowest paths were then tried in DFT. The record gives one that runs downhill from the gas if there is one, and otherwise the lowest, preferring those without side reactions. Each saddle has a negative curvature in DFT, and was followed down on both sides. A lower path, or another reaction altogether, may exist. Any barrier between the gas and the path's start wasn't searched for in DFT. Beside those counts, a second search from 40 new starts, with another learned potential, offered DFT no further path. The lowest product was also sought by a second search, from new starts.", "clusters": "A value “on a cluster” is the slab's in HSE06-D3(BJ), plus the named method's less HSE06-D3(BJ)'s on CH4F6OSi2, which is cut from each structure around the reacting atoms, with H on its 3 cut bonds. A gas is its own cluster. Those runs are PySCF's, all-electron and scalar-relativistic (X2C), with density fitting and no counterpoise correction. The functionals are in x2c-TZVPPall with added diffuse functions, and the VV10 and rVV10 terms are evaluated on densities that were converged without them. CCSD(T) is on restricted Hartree–Fock orbitals in x2c-TZVPPall, with a frozen core, and without the empty natural orbitals that MP2 and HSE06 hardly fill. MP2 adds those orbitals and the step to x2c-QZVPPall with diffuse functions, without extrapolating. Whatever the cluster leaves out, such as most of a molecule's binding by dispersion, stays the hybrid's. As a test of the cut, the change from r²SCAN+rVV10 to HSE06-D3(BJ) in the barrier differs by 0.02 eV between cluster and slab, or 1% of that value. In six steps of deposition, ωB97M-V's values on a cluster lay a mean 0.07 eV (6%) from its values on the whole slab in our DFT code, mostly binding more, and 0.19 eV (25%) for one adsorption.", "zero_point_terms": "They are harmonic, from the vibrations of 11 atoms at and around the reacting bonds, with all the others held. DFT's are from central differences of 0.03 Å, which soften the turning of an X–H, so that a free H₂'s or HF's reads up to about 200i cm⁻¹. "}, "known_errors": ["Where 17 saddles from the same search were set against experiments, mostly for small molecules on silicon and metals, r²SCAN+rVV10's energy from the gas was off by 0.38 eV on average (70% of their mean size), and too low in 16. Against seven measured activation energies of eliminations from silanes, halodisilanes and germanes in the gas, r²SCAN+rVV10 with zero-point terms was off by 0.18 eV on average (8%), and missed our mark on the changes between like reactions (0.28 eV off, or about 100% of their mean size). On those molecules ωB97M-V (7%) and CCSD(T) (5%) met our marks. The highest step of one atom's removal didn't predict the measured activation energies of eight whole etches of Si and SiO₂, and missed our mark. Three of those, all by halogens or their atoms, had a stage for which no path to a stable product was found, and the other five were off by 0.8 eV on average (about 80%). These checks, and any counts of repeated searches, are from calculations in our DFT code, another code. The quickest 26 of 28 steps that were searched afresh in both codes had the same sort of outcome, though in one a search found only a part of the path. Their r²SCAN+rVV10 barriers and other energies differed by a mean 0.018 eV (under 2%), and by at most 0.05 eV but for two reaction energies (0.13 and 0.28 eV), whose searches probably found different products. The other 2 weren't compared.", "In a random 44 steps with a whole barrier, a harder search from another seed moved that by a mean 0.04 eV (3%), and lowered no highest saddle by over 0.05 eV, but in two it found only a barrier 0.3 or 0.5 eV (5 or 48%) higher. Of eight with a partial or stray path, it lowered one by 1.05 eV (75% of those barriers' mean). Of 11 with no barrier, it gave a saddle in one. ", "Energies are electronic ones, extrapolated to no smearing, with no zero-point, thermal or entropy terms and no spin–orbit coupling. They hold for this slab and coverage, and the slab's size wasn't varied for this case.", "A surface that earlier steps prepared may not be in its lowest form. "], "reacting_bonds": {"mechanism_searched": "The reacting Si atom gains F, and the O atom from which it parts gains CHF₂.", "site_and_mechanism": "directly", "bonds_to_form": ["Si72–F100", "O70–C98"], "bonds_to_break": ["F100–C98", "Si72–O70"]}, "outcome": "One saddle was found on the path.", "values": [{"quantity": "barrier", "definition": "The energy of the saddle less that of the adsorbed complex. The path itself starts 0.07 eV above the latter, and no barrier between those two was calculated.", "eV": {"r²SCAN+rVV10": 2.42, "CCSD(T) on a cluster": 2.73, "HSE06-D3(BJ)": 2.67, "rev-vdW-DF2": 2.38, "RPBE": 2.94, "ωB97M-V on a cluster": 2.57}, "agreement": "The slab's 3 methods with dispersion span 0.29 eV, or 12% of r²SCAN+rVV10's value.", "zero_point_term_to_add_eV": {"r²SCAN+rVV10": -0.04}}, {"quantity": "saddle's energy from the gas", "definition": "The energy of the saddle less that of the reactants apart. It's negative where the saddle lies below the gas's level.", "eV": {"r²SCAN+rVV10": 2.11, "CCSD(T) on a cluster": 2.56, "HSE06-D3(BJ)": 2.52, "rev-vdW-DF2": 2.22, "RPBE": 3.2, "ωB97M-V on a cluster": 2.39}, "agreement": "The slab's 3 methods with dispersion agree on the sign, and span 0.41 eV, or 19% of r²SCAN+rVV10's value. RPBE, without dispersion, has the same sign as r²SCAN+rVV10.", "zero_point_term_to_add_eV": {"r²SCAN+rVV10": -0.01}}, {"quantity": "reverse barrier", "definition": "The energy of the saddle less that of the path's end.", "eV": {"r²SCAN+rVV10": 2.42, "CCSD(T) on a cluster": 2.8, "HSE06-D3(BJ)": 2.71, "rev-vdW-DF2": 2.45, "RPBE": 3.12, "ωB97M-V on a cluster": 2.62}, "agreement": "The slab's 3 methods with dispersion span 0.29 eV, or 12% of r²SCAN+rVV10's value.", "zero_point_term_to_add_eV": {"r²SCAN+rVV10": -0.04}}, {"quantity": "largest rise", "definition": "Each method's own largest rise from one state to a later one, between the reactants and the products, among the states that it calculated. In r²SCAN+rVV10 it's from the adsorbed complex to the saddle.", "eV": {"r²SCAN+rVV10": 2.42, "CCSD(T) on a cluster": 2.73, "HSE06-D3(BJ)": 2.67, "rev-vdW-DF2": 2.38, "RPBE": 3.2, "ωB97M-V on a cluster": 2.57}, "agreement": "The slab's 3 methods with dispersion span 0.29 eV, or 12% of r²SCAN+rVV10's value.", "zero_point_term_to_add_eV": {"r²SCAN+rVV10": -0.04}}, {"quantity": "adsorption energy", "definition": "The energy of the adsorbed complex less that of the reactants apart. It's negative where the gas binds, before it reacts. Only places near the reacting sites were searched.", "eV": {"r²SCAN+rVV10": -0.31, "CCSD(T) on a cluster": -0.17, "rev-vdW-DF2": -0.16, "RPBE": 0.25, "ωB97M-V on a cluster": -0.18}, "zero_point_term_to_add_eV": {"r²SCAN+rVV10": 0.04}}, {"quantity": "reaction energy", "definition": "The energy of the products apart less that of the reactants apart. It's negative where the step releases energy. The surface after was relaxed from this path's end, and may not be in its lowest form.", "eV": {"r²SCAN+rVV10": -0.02, "CCSD(T) on a cluster": -0.03, "HSE06-D3(BJ)": 0.02, "rev-vdW-DF2": -0.07, "RPBE": -0.2, "ωB97M-V on a cluster": 0.0}, "agreement": "The slab's 3 methods with dispersion lie on both sides of zero, and span 0.09 eV.", "zero_point_term_to_add_eV": {"r²SCAN+rVV10": 0.0}}, {"quantity": "reaction energy to the lowest product found", "definition": "The same equation's energy, to the lowest product of a separate search over sites and conformers, which a learned potential proposed and DFT relaxed. No path to that product was calculated. This case's series take this value. Its route or site: directly. In it O70 is bonded to C98 and Si79; C98 is bonded to H99, F102, O70 and F101. r²SCAN+rVV10 chose that product, and in RPBE the record's other one is lower.", "eV": {"r²SCAN+rVV10": -0.16, "HSE06-D3(BJ)": -0.01}}, {"quantity": "reaction energy before anything leaves", "definition": "The energy of the path's end less that of the reactants apart.", "eV": {"r²SCAN+rVV10": -0.3, "CCSD(T) on a cluster": -0.24, "HSE06-D3(BJ)": -0.18, "rev-vdW-DF2": -0.23, "RPBE": 0.08, "ωB97M-V on a cluster": -0.23}, "agreement": "The slab's 3 methods with dispersion agree on the sign, and span 0.12 eV, or 40% of r²SCAN+rVV10's value. RPBE, without dispersion, has the opposite sign to r²SCAN+rVV10.", "zero_point_term_to_add_eV": {"r²SCAN+rVV10": 0.03}}, {"quantity": "desorption energy of what leaves", "definition": "The energy of the products apart less that of the path's end. It includes the surface's relaxation afterwards, and no barrier to it was searched for.", "eV": {"r²SCAN+rVV10": 0.29, "CCSD(T) on a cluster": 0.21, "HSE06-D3(BJ)": 0.21, "RPBE": -0.29, "ωB97M-V on a cluster": 0.23}, "zero_point_term_to_add_eV": {"r²SCAN+rVV10": -0.03}}], "rate_constants": {"about": "log₁₀ of rates in s⁻¹ over one saddle at one site, by harmonic transition-state theory. Each takes its method's energies, and r²SCAN+rVV10's quantum vibrations of the atoms that the zero-point terms cover, with those under 50 cm⁻¹ raised to that. The spread is that of the methods with dispersion. It isn't the whole error, since tunnelling, other paths, anharmonic motion and the other atoms' entropy are left out. None is given where a barrier is too low for the theory, or from a molecule that the method binds by under 3kT. They haven't been checked against measurements, and aren't rates of growth or etching.", "tables": [{"of": "From the gas over the saddle. It's for a free site and an ideal gas at 1 Torr, and holds while adsorbed molecules mostly desorb again. None is given where they would mostly fill the site.", "rates": [{"celsius": 25, "log10_per_second": {"r²SCAN+rVV10": -35.6, "CCSD(T) on a cluster": -43.1, "HSE06-D3(BJ)": -42.5, "rev-vdW-DF2": -37.4, "RPBE": -53.9, "ωB97M-V on a cluster": -40.2}, "spread_in_decades": 7.5}, {"celsius": 250, "log10_per_second": {"r²SCAN+rVV10": -20.0, "CCSD(T) on a cluster": -24.3, "HSE06-D3(BJ)": -23.9, "rev-vdW-DF2": -21.0, "RPBE": -30.4, "ωB97M-V on a cluster": -22.6}, "spread_in_decades": 4.3}, {"celsius": 600, "log10_per_second": {"r²SCAN+rVV10": -11.5, "CCSD(T) on a cluster": -14.1, "HSE06-D3(BJ)": -13.9, "rev-vdW-DF2": -12.1, "RPBE": -17.7, "ωB97M-V on a cluster": -13.1}, "spread_in_decades": 2.6}]}, {"of": "From the adsorbed complex over the saddle. The molecule can desorb instead, so this doesn't rank gases by how readily they react.", "rates": [{"celsius": 25, "log10_per_second": {"r²SCAN+rVV10": -28.5, "CCSD(T) on a cluster": -33.7, "HSE06-D3(BJ)": -32.8, "rev-vdW-DF2": -27.8, "RPBE": null, "ωB97M-V on a cluster": -31.0}, "spread_in_decades": 5.9}, {"celsius": 250, "log10_per_second": {"r²SCAN+rVV10": -11.2, "CCSD(T) on a cluster": null, "HSE06-D3(BJ)": null, "rev-vdW-DF2": null, "RPBE": null, "ωB97M-V on a cluster": -12.6}}, {"celsius": 600, "log10_per_second": {"r²SCAN+rVV10": -2.0, "CCSD(T) on a cluster": null, "HSE06-D3(BJ)": null, "rev-vdW-DF2": null, "RPBE": null, "ωB97M-V on a cluster": null}}]}, {"of": "Backwards from the path's end over the saddle. The molecule can desorb instead, so this doesn't rank gases by how readily they react.", "rates": [{"celsius": 25, "log10_per_second": {"r²SCAN+rVV10": -28.8, "CCSD(T) on a cluster": -35.2, "HSE06-D3(BJ)": -33.7, "rev-vdW-DF2": -29.4, "RPBE": null, "ωB97M-V on a cluster": -32.2}, "spread_in_decades": 6.4}, {"celsius": 250, "log10_per_second": {"r²SCAN+rVV10": -11.5, "CCSD(T) on a cluster": -15.2, "HSE06-D3(BJ)": -14.3, "rev-vdW-DF2": null, "RPBE": null, "ωB97M-V on a cluster": -13.4}}, {"celsius": 600, "log10_per_second": {"r²SCAN+rVV10": -2.3, "CCSD(T) on a cluster": null, "HSE06-D3(BJ)": null, "rev-vdW-DF2": null, "RPBE": null, "ωB97M-V on a cluster": null}}]}]}, "states": {"about": "All of these are r²SCAN+rVV10's, unless a key names another method. An atom's number is its place in the cell, and a bonded neighbour is any atom within about 1.3 times the sum of the covalent radii, which at a saddle can be a mere contact. Energies count from the surface before the step, with any arriving gas far away. An imaginary wavenumber is from DFT's curvature along a direction that the optimiser's model gave, so its size is roughly a lower limit. Stiff vibrations are the harmonic ones above 1300 cm⁻¹, of the atoms around the reacting bonds alone. A slab's gap and edges are those of the whole thin slab at its k-points, surface states and underside included, so they aren't the material's own. Where a molecule has no bound empty level, its LUMO is a state of its box. The dipole is the whole cell's, and is positive where its positive end is on top. Bader's charges are from VASP's smooth valence density, in basins that critic2 found, and in tests lay up to 0.23 e from those of our DFT code (about 6% of Si's, and 10% of H's). ", "in_order": [{"state": "the surface before the step", "is": "a minimum", "lengths_Å": {"Si72–O70": 1.61}, "bonded_neighbours_Å": {"O70": "Si79 1.60, Si72 1.61", "Si72": "F96 1.56, F93 1.57, F92 1.57, O70 1.61"}, "bader_charges_e": {"O70": -1.61, "Si72": 3.28}, "gap_eV": {"r²SCAN+rVV10": 6.46, "HSE06-D3(BJ)": 7.63}, "band_edges_from_the_vacuum_eV": {"r²SCAN+rVV10": {"highest_filled": -8.87, "lowest_empty": -2.41}, "HSE06-D3(BJ)": {"highest_filled": -9.85, "lowest_empty": -2.22}}, "dipole_e_Å": -0.9, "angles_deg": {"Si72–O70–Si79": 138}}, {"state": "the arriving gas", "is": "a molecule of CHF₃", "lengths_Å": {"F100–C98": 1.34}, "stiff_vibrations_per_cm": [1368, 1372, 3106], "bonded_neighbours_Å": {"C98": "H99 1.09, F100 1.34, F102 1.34, F101 1.34", "F100": "C98 1.34"}, "bader_charges_e": {"C98": 1.88, "F100": -0.67}, "homo_lumo_gap_eV": {"r²SCAN+rVV10": 9.81, "HSE06-D3(BJ)": 10.62}}, {"state": "the adsorbed complex", "is": "a minimum off the path, the lowest that was found with the gas whole, which may lie at another site", "energy_eV": -0.31, "lengths_Å": {"F100–C98": 1.35, "F100–Si71": 3.13, "F100–Si74": 3.23}, "stiff_vibrations_per_cm": [1363, 1368, 3137], "bonded_neighbours_Å": {"Si71": "F91 1.58, O78 1.61, O65 1.61, O66 1.63", "Si74": "F94 1.56, O77 1.61, O78 1.62, O63 1.63", "C98": "H99 1.09, F102 1.33, F101 1.34, F100 1.35", "F100": "C98 1.35"}, "bader_charges_e": {"Si71": 3.27, "Si74": 3.26, "C98": 1.85, "F100": -0.67, "sum over the atoms from the gas": 0.0}, "gap_eV": {"r²SCAN+rVV10": 6.48, "HSE06-D3(BJ)": 7.63}, "dipole_e_Å": -0.83}, {"state": "the path's start", "is": "a minimum", "energy_eV": -0.23, "lengths_Å": {"Si72–F100": 3.4, "O70–C98": 3.35, "F100–C98": 1.35, "Si72–O70": 1.6}}, {"state": "the saddle", "is": "a saddle", "energy_eV": 2.11, "lengths_Å": {"Si72–F100": 1.67, "O70–C98": 2.34, "F100–C98": 2.61, "Si72–O70": 1.73}, "angles_deg": {"C98–F100–Si72": 91, "O70–Si72–F100": 87, "F100–C98–O70": 56, "Si72–O70–C98": 99}, "stiff_vibrations_per_cm": [1352, 1546, 3099], "bonded_neighbours_Å": {"O70": "Si79 1.60, Si72 1.73", "Si72": "F93 1.60, F96 1.61, F100 1.67, F92 1.67, O70 1.73", "C98": "H99 1.09, F102 1.25, F101 1.25", "F100": "Si72 1.67"}, "bader_charges_e": {"O70": -1.55, "Si72": 3.3, "C98": 1.67, "F100": -0.84}, "gap_eV": {"r²SCAN+rVV10": 3.03, "HSE06-D3(BJ)": 4.5}, "dipole_e_Å": -0.79}, {"state": "the path's end", "is": "a minimum", "energy_eV": -0.3, "lengths_Å": {"Si72–F100": 1.56, "O70–C98": 1.36, "F100–C98": 3.98, "Si72–O70": 3.95}, "stiff_vibrations_per_cm": [1358, 1386, 3125], "bonded_neighbours_Å": {"O70": "C98 1.36, Si79 1.62", "Si72": "F100 1.56, F96 1.56, F92 1.56, F93 1.57", "C98": "H99 1.09, F101 1.35, F102 1.36, O70 1.36", "F100": "Si72 1.56"}, "bader_charges_e": {"O70": -1.41, "Si72": 3.29, "C98": 1.79, "F100": -0.82}, "gap_eV": {"r²SCAN+rVV10": 6.47, "HSE06-D3(BJ)": 7.62}, "dipole_e_Å": -0.91}, {"state": "the surface after the step", "is": "a minimum", "lengths_Å": {"O70–C98": 1.37}, "stiff_vibrations_per_cm": [1350, 1396, 3114], "bonded_neighbours_Å": {"O70": "C98 1.37, Si79 1.62", "C98": "H99 1.09, F101 1.35, F102 1.36, O70 1.37"}, "bader_charges_e": {"O70": -1.41, "C98": 1.77}, "gap_eV": {"r²SCAN+rVV10": 6.48, "HSE06-D3(BJ)": 7.6}, "band_edges_from_the_vacuum_eV": {"r²SCAN+rVV10": {"highest_filled": -8.96, "lowest_empty": -2.49}, "HSE06-D3(BJ)": {"highest_filled": -9.91, "lowest_empty": -2.32}}, "dipole_e_Å": -0.98}, {"state": "the leaving gas", "is": "a molecule of SiF₄", "lengths_Å": {"Si72–F100": 1.56}, "bonded_neighbours_Å": {"Si72": "F96 1.56, F93 1.56, F92 1.56, F100 1.56", "F100": "Si72 1.56"}, "bader_charges_e": {"Si72": 3.3, "F100": -0.82}, "homo_lumo_gap_eV": {"r²SCAN+rVV10": 10.5, "HSE06-D3(BJ)": 11.51}}]}, "structures": {"about": "Positions in Å of the reacting groups and the atoms that hold them, with the vacuum along +z. The minima and saddles are r²SCAN+rVV10's. The slab is periodic in its plane, so two bonded atoms may be printed a cell apart.", "the path's start": "O70 9.94 6.33 15.33; Si72 8.74 7.32 15.71; Si79 11.51 6.32 15.01; F92 8.48 8.33 14.54; F93 9.09 8.15 16.98; F96 7.45 6.48 16.01; C98 9.36 4.18 17.83; H99 8.34 4.42 17.53; F100 10.05 5.30 18.11; F101 10.00 3.54 16.83; F102 9.38 3.39 18.90", "the saddle": "O70 9.83 6.76 15.34; Si72 9.03 8.26 15.60; Si79 11.37 6.49 14.99; F92 9.63 8.77 14.13; F93 9.53 9.63 16.27; F96 7.53 8.06 15.05; C98 8.16 5.31 16.09; H99 8.23 5.30 14.99; F100 8.62 7.67 17.10; F101 9.00 4.78 16.85; F102 7.11 5.71 16.63", "the path's end": "O70 9.90 6.15 15.15; Si72 9.10 9.59 16.94; Si79 11.50 6.27 14.96; F92 9.41 8.98 15.53; F93 9.05 11.15 16.83; F96 7.73 9.06 17.46; C98 9.15 5.79 16.22; H99 8.09 5.81 15.97; F100 10.24 9.21 17.94; F101 9.50 4.56 16.65; F102 9.39 6.65 17.26"}, "notes_on_the_results": {"doubts": ["This is one patch of 1.5 nm² of one glass, whose sites differ from each other and from other patches'. It has strained small rings, and hollows about 5 Å deep. Its highest filled level lies at its back."]}, "run_times": ["search for the lowest product with the learned potential PET-MAD and D3(BJ), 2 runs (97 to 102 atoms): 571 to 598 s each on 16 vCPUs (AMD EPYC).", "relaxations with the learned potential PET-MAD and D3(BJ) (97 atoms): 411 s on 8 vCPUs (AMD EPYC).", "search for the step's paths with the learned potential PET-MAD and D3(BJ) (102 atoms): 3,807 s on 16 vCPUs (AMD EPYC).", "starts for a second search with the learned potential PET-MAD and D3(BJ) (102 atoms): 390 s on 8 vCPUs (AMD EPYC).", "searches for saddles and their ends with a learned potential, and not DFT (102 atoms): 81 s on one shared H100.", "first guesses at the step's saddles with the learned potential PET-MAD and D3(BJ) (102 atoms): 541 s on 16 vCPUs (AMD EPYC).", "relaxations with a learned potential, and not DFT (97 atoms): 14 s on one shared H100.", "checks of the proposed structures with the learned potential PET-MAD and D3(BJ) (102 atoms): 52 s on 8 vCPUs (AMD EPYC).", "single points of a molecule or a capped cluster in HSE06-D3(BJ), ωB97M-V, r²SCAN+rVV10, in a triple-zeta basis, in PySCF, 7 runs (5 to 14 atoms): 31 to 140 s each on 8 vCPUs (AMD EPYC, Intel Xeon).", "CCSD(T) of a molecule or a capped cluster in a triple-zeta basis, with MP2 in a quadruple-zeta one, in PySCF, 4 runs (5 to 9 atoms): 25 to 106 s each on 8 vCPUs (AMD EPYC, Intel Xeon).", "CCSD(T) of a molecule or a capped cluster in a triple-zeta basis, with MP2 in a quadruple-zeta one, in PySCF, 3 runs (14 atoms): 1,266 to 1,491 s each on 16 vCPUs (AMD EPYC)."]}